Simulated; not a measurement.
{"formula": "Bi2GeS4", "space_group": "Pnma", "property": "phonon spectrum", "method": {"name": "harmonic phonons by finite displacements in r²SCAN+rVV10", "program": "The DFT code for the forces and phonopy 4.13 for the interpolation, with our own scripts for the force constants and sums", "known_error": "In our tests of r²SCAN on insulators without moments, the highest optical frequency at Γ, without any longitudinal shift, was typically 1.3% from the measured one (91 crystals) and the entropy at 298 K 1.2% (62), with nine in ten within about 6 and 4%, but one soft polar mode was 30% too low."}, "notes": ["The force constants are from frozen waves at 8 distinct wavevectors, on a superlattice that is at least 7 Å across.", "The LO–TO splitting is from Born charges and ε∞ found by perturbation theory with r²SCAN.", "The sums over the modes are given whether or not the crystal survives to each temperature, and leave out anharmonicity and thermal expansion.", "An instability between the calculated wavevectors could be missed, as could a weak one to a uniform strain.", "The Debye temperature is that of a Debye spectrum with the same mean frequency, and can lie far from the usual one, which rests on the sound waves.", "The dispersion's lines are in the reciprocal axes of the conventional cell, and run from Γ up to the wave that doubles the primitive cell. A point with * is interpolated, which is least sure for the lowest branches, and can make a real mode imaginary. At ζ = 0 the longitudinal modes have their shift for that direction. On a superlattice under 10 Å across, a low mode with * can be off by half or more, as one was in our test of HfVGe. Here the interpolation may well make the lowest modes too soft.", "Wavevectors q are in the reciprocal axes of the conventional cell.", "The vibrations are calculated without spin–orbit coupling, which can shift them with such heavy atoms.", "The remaining notes are on the crystal's structure and ground state.", "Without spin–orbit coupling, the gap in r²SCAN+rVV10 of a compound of Pb, Bi or Po can be far wider than the real one, as it is in PbTe and Bi₂Te₃.", "With spin–orbit coupling a gap in r²SCAN+rVV10 is usually too narrow, so it needn't be nearer the real one than the gap without."], "caution": "Some of these results are doubtful; see the notes after them.", "values": {"has_imaginary_modes": false, "highest_frequency_cm-1": 316, "optical_frequencies_at_gamma_cm-1": [25, 28, 30, 32, 32, 35, 35, 35, 37, 41, 50, 50, 50, 51, 53, 53, 56, 56, 59, 62, 66, 66, 73, 79, 87, 88, 88, 97, 100, 106, 115, 117, 122, 123, 125, 126, 140, 145, 148, 152, 156, 160, 160, 165, 171, 172, 172, 179, 183, 196, 199, 212, 213, 213, 215, 216, 217, 217, 217, 220, 228, 230, 230, 233, 233, 241, 253, 257, 257, 258, 263, 267, 271, 271, 287, 289, 293, 304, 306, 308, 315], "frequencies_at_zone_boundary_cm-1": {"q = (0, 0, 1/2)": [17, 17, 20, 20, 26, 26, 29, 29, 35, 35, 42, 42, 44, 44, 48, 48, 53, 53, 56, 56, 56, 56, 60, 60, 69, 69, 81, 81, 96, 96, 102, 102, 113, 113, 119, 119, 124, 124, 145, 145, 146, 146, 157, 157, 168, 168, 169, 169, 176, 176, 195, 195, 203, 203, 214, 214, 216, 216, 217, 217, 217, 217, 229, 229, 231, 231, 237, 237, 251, 251, 259, 259, 261, 261, 268, 268, 285, 285, 293, 293, 306, 306, 310, 310], "q = (1/2, 0, 0)": [18, 18, 21, 21, 27, 27, 34, 34, 34, 34, 36, 36, 44, 44, 49, 49, 53, 53, 55, 55, 56, 56, 65, 65, 71, 71, 85, 85, 88, 88, 96, 96, 112, 112, 120, 120, 126, 126, 134, 134, 144, 144, 157, 157, 162, 162, 169, 169, 178, 178, 182, 182, 203, 203, 212, 212, 212, 212, 216, 216, 219, 219, 229, 229, 229, 229, 234, 234, 248, 248, 258, 258, 263, 263, 272, 272, 279, 279, 291, 291, 307, 307, 316, 316], "q = (1/2, 0, 1/2)": [22, 22, 25, 25, 27, 27, 28, 28, 41, 41, 42, 42, 44, 44, 47, 47, 54, 54, 54, 54, 55, 55, 60, 60, 72, 72, 75, 75, 98, 98, 99, 99, 116, 116, 119, 119, 125, 125, 145, 145, 146, 146, 146, 146, 159, 159, 168, 168, 178, 178, 188, 188, 205, 205, 214, 214, 215, 215, 216, 216, 218, 218, 227, 227, 230, 230, 234, 234, 251, 251, 256, 256, 263, 263, 273, 273, 277, 277, 292, 292, 309, 309, 314, 314], "q = (0, 1/2, 0)": [43, 43, 43, 43, 46, 46, 47, 47, 53, 53, 55, 55, 56, 56, 65, 65, 70, 70, 73, 73, 84, 84, 87, 87, 96, 96, 100, 100, 101, 101, 111, 111, 113, 113, 115, 115, 128, 128, 138, 138, 142, 142, 151, 151, 156, 156, 165, 165, 181, 181, 185, 185, 193, 193, 200, 200, 210, 210, 212, 212, 216, 216, 228, 228, 230, 230, 241, 241, 248, 248, 249, 249, 250, 250, 260, 260, 273, 273, 273, 273, 289, 289, 295, 295], "q = (0, 1/2, 1/2)": [43, 43, 43, 43, 46, 46, 47, 47, 54, 54, 54, 54, 58, 58, 62, 62, 69, 69, 73, 73, 84, 84, 88, 88, 97, 97, 99, 99, 100, 100, 110, 110, 113, 113, 114, 114, 127, 127, 132, 132, 142, 142, 147, 147, 160, 160, 168, 168, 186, 186, 191, 191, 196, 196, 201, 201, 204, 204, 208, 208, 216, 216, 231, 231, 234, 234, 237, 237, 247, 247, 248, 248, 251, 251, 260, 260, 273, 273, 273, 273, 289, 289, 295, 295], "q = (1/2, 1/2, 1/2)": [43, 43, 43, 43, 47, 47, 47, 47, 54, 54, 54, 54, 58, 58, 58, 58, 71, 71, 71, 71, 86, 86, 86, 86, 97, 97, 97, 97, 108, 108, 108, 108, 114, 114, 114, 114, 130, 130, 130, 130, 149, 149, 149, 149, 160, 160, 160, 160, 187, 187, 187, 187, 198, 198, 198, 198, 206, 206, 206, 206, 226, 226, 226, 226, 232, 232, 232, 232, 248, 248, 248, 248, 257, 257, 257, 257, 273, 273, 273, 273, 292, 292, 292, 292], "q = (1/2, 1/2, 0)": [43, 43, 43, 43, 46, 46, 46, 46, 54, 54, 54, 54, 60, 60, 60, 60, 71, 71, 71, 71, 85, 85, 85, 85, 98, 98, 98, 98, 108, 108, 108, 108, 114, 114, 114, 114, 129, 129, 129, 129, 148, 148, 148, 148, 161, 161, 161, 161, 185, 185, 185, 185, 194, 194, 194, 194, 212, 212, 212, 212, 222, 222, 222, 222, 234, 234, 234, 234, 248, 248, 248, 248, 257, 257, 257, 257, 273, 273, 273, 273, 292, 292, 292, 292]}, "dispersion_cm-1": {"(ζ, 0, 0)": {"ζ = 0": [0, 0, 0, 25, 28, 30, 32, 33, 35, 35, 35, 37, 41, 50, 50, 50, 51, 53, 53, 56, 56, 59, 62, 66, 69, 73, 79, 87, 88, 89, 97, 100, 106, 117, 117, 122, 123, 125, 126, 140, 145, 148, 152, 156, 160, 165, 171, 172, 172, 179, 180, 183, 196, 212, 213, 213, 215, 216, 217, 217, 217, 220, 220, 228, 230, 230, 233, 240, 241, 254, 257, 258, 263, 267, 270, 271, 271, 287, 291, 293, 306, 308, 315, 315], "ζ = 1/4*": [10, 11, 17, 24, 26, 29, 32, 33, 35, 35, 37, 37, 43, 47, 49, 50, 52, 53, 54, 55, 56, 56, 64, 65, 68, 77, 78, 87, 88, 90, 96, 98, 108, 116, 118, 122, 124, 125, 129, 141, 141, 147, 154, 156, 159, 167, 168, 171, 173, 180, 181, 183, 198, 212, 212, 212, 213, 214, 216, 217, 218, 220, 222, 229, 230, 231, 233, 237, 242, 254, 255, 259, 264, 264, 270, 273, 274, 284, 291, 292, 306, 307, 315, 316], "ζ = 1/2": [18, 18, 21, 21, 27, 27, 34, 34, 34, 34, 36, 36, 44, 44, 49, 49, 53, 53, 55, 55, 56, 56, 65, 65, 71, 71, 85, 85, 88, 88, 96, 96, 112, 112, 120, 120, 126, 126, 134, 134, 144, 144, 157, 157, 162, 162, 169, 169, 178, 178, 182, 182, 203, 203, 212, 212, 212, 212, 216, 216, 219, 219, 229, 229, 229, 229, 234, 234, 248, 248, 258, 258, 263, 263, 272, 272, 279, 279, 291, 291, 307, 307, 316, 316]}, "(0, ζ, 0)": {"ζ = 0": [0, 0, 0, 25, 28, 30, 32, 32, 35, 35, 36, 37, 41, 50, 50, 51, 52, 53, 53, 56, 56, 59, 62, 66, 66, 73, 79, 87, 88, 88, 97, 100, 106, 115, 117, 122, 125, 126, 140, 145, 148, 152, 156, 160, 160, 165, 171, 172, 172, 179, 183, 196, 199, 204, 213, 213, 215, 216, 217, 217, 217, 218, 228, 230, 230, 233, 233, 241, 253, 257, 257, 258, 262, 263, 267, 271, 271, 287, 289, 293, 304, 306, 308, 315], "ζ = 1/4*": [13, 19, 28, 32, 33, 35, 37, 41, 45, 50, 55, 60, 62, 64, 66, 68, 70, 71, 77, 78, 78, 80, 83, 83, 85, 87, 88, 88, 99, 100, 101, 101, 109, 111, 112, 113, 140, 140, 142, 145, 168, 168, 168, 172, 176, 177, 179, 179, 183, 184, 185, 191, 193, 194, 196, 203, 206, 206, 206, 214, 215, 219, 225, 226, 228, 229, 236, 240, 242, 245, 250, 250, 251, 253, 258, 260, 269, 272, 276, 276, 292, 294, 296, 302], "ζ = 1/2": [43, 43, 43, 43, 46, 46, 47, 47, 53, 53, 55, 55, 56, 56, 65, 65, 70, 70, 73, 73, 84, 84, 87, 87, 96, 96, 100, 100, 101, 101, 111, 111, 113, 113, 115, 115, 128, 128, 138, 138, 142, 142, 151, 151, 156, 156, 165, 165, 181, 181, 185, 185, 193, 193, 200, 200, 210, 210, 212, 212, 216, 216, 228, 228, 230, 230, 241, 241, 248, 248, 249, 249, 250, 250, 260, 260, 273, 273, 273, 273, 289, 289, 295, 295]}, "(0, 0, ζ)": {"ζ = 0": [0, 0, 0, 25, 28, 30, 32, 32, 35, 35, 37, 37, 41, 50, 50, 51, 51, 53, 53, 56, 56, 59, 62, 66, 66, 73, 79, 87, 88, 91, 97, 100, 113, 115, 117, 122, 123, 125, 140, 145, 148, 152, 156, 160, 160, 165, 169, 171, 172, 172, 183, 195, 199, 212, 213, 213, 214, 216, 217, 217, 217, 220, 228, 230, 230, 233, 233, 241, 247, 253, 257, 258, 260, 263, 271, 271, 280, 289, 292, 293, 304, 306, 308, 315], "ζ = 1/4*": [9, 11, 15, 24, 25, 30, 30, 32, 33, 37, 38, 41, 42, 47, 48, 50, 51, 54, 55, 56, 56, 58, 61, 63, 66, 72, 78, 87, 92, 95, 99, 100, 113, 114, 118, 121, 123, 125, 142, 145, 148, 148, 156, 159, 164, 166, 169, 171, 172, 181, 182, 195, 199, 212, 213, 214, 214, 216, 217, 217, 217, 219, 229, 230, 230, 232, 235, 239, 249, 253, 257, 258, 260, 263, 269, 270, 281, 288, 292, 294, 305, 307, 307, 314], "ζ = 1/2": [17, 17, 20, 20, 26, 26, 29, 29, 35, 35, 42, 42, 44, 44, 48, 48, 53, 53, 56, 56, 56, 56, 60, 60, 69, 69, 81, 81, 96, 96, 102, 102, 113, 113, 119, 119, 124, 124, 145, 145, 146, 146, 157, 157, 168, 168, 169, 169, 176, 176, 195, 195, 203, 203, 214, 214, 216, 216, 217, 217, 217, 217, 229, 229, 231, 231, 237, 237, 251, 251, 259, 259, 261, 261, 268, 268, 285, 285, 293, 293, 306, 306, 310, 310]}}, "density_of_states": {"bin_width_cm-1": 20, "percent_of_modes": [1, 6, 11, 10, 8, 7, 4, 5, 7, 7, 9, 7, 8, 5, 4, 2]}, "mean_frequency_cm-1": 153, "mean_frequency_by_element_cm-1": {"Bi": 75, "Ge": 111, "S": 203}, "debye_temperature_of_the_mean_frequency_K": 294, "widest_gap_cm-1": 0, "zero_point_energy_meV_per_atom": 28.5, "vibrational_free_energy_meV_per_atom": {"50 K": 27, "100 K": 21, "200 K": -2, "298 K": -37, "600 K": -186, "1000 K": -443}, "vibrational_entropy_J_per_K_mol_atoms": {"50 K": 6.7, "100 K": 15.5, "200 K": 29.2, "298 K": 38.3, "600 K": 55.2, "1000 K": 67.9}, "isochoric_heat_capacity_J_per_K_mol_atoms": {"50 K": 9.2, "100 K": 16.6, "200 K": 22.1, "298 K": 23.6, "600 K": 24.6, "1000 K": 24.8}, "isochoric_specific_heat_at_298_K_J_per_g_K": 0.266, "mean_on_site_force_constant_N_per_m": {"Bi": 99, "Ge": 73, "S": 85}, "rms_displacement_along_one_axis_at_298_K_Å": null, "rms_displacement_along_one_axis_at_0_K_Å": null, "rms_displacement_by_axis_at_298_K_Å": null}, "structure": {"cell": {"a": 11.921, "b": 3.934, "c": 14.656}, "sites": [["Bi", "4c", 0.0642, 0.25, 0.1026], ["Bi", "4c", 0.0893, 0.25, 0.5978], ["Ge", "4c", 0.2247, 0.25, 0.8226], ["S", "4c", 0.0309, 0.25, 0.7844], ["S", "4c", 0.0602, 0.25, 0.408], ["S", "4c", 0.2569, 0.25, 0.2104], ["S", "4c", 0.3509, 0.25, 0.4867]], "relaxed_in": "r²SCAN+rVV10", "starting_structure": "a guess, made by putting other elements into another crystal's structure, and relaxing or resizing it with learned potentials"}, "ground_state": {"method": "r²SCAN+rVV10", "program": "dft", "energy_above_hull_meV_per_atom": 60, "magnetic_order": "none"}, "notes_on_the_results": {"notes": ["No mode is imaginary at the wavevectors that were calculated. Between them the interpolation dips to 9i cm⁻¹ in a few modes, which is probably its own error.", "The optical frequencies at Γ are without the shift of the longitudinal modes, which takes none above the highest.", "The zone's boundary is listed only where a wave doubles the cell. The softest mode there has 69% of its kinetic energy on Bi, 20% on S and 10% on Ge, and moves the atoms mostly along a.", "The spectrum has no gap wider than 6 cm⁻¹.", "The displacements are unsettled and may be far off, and the sums at 50 to 200 K are less sure than the rest, since they rest on the longest waves, which the interpolation makes too soft.", "The remaining notes are on the crystal's structure and ground state.", "The ground state's band edges weren't searched for again with spin–orbit coupling, so its gap with that may be too wide."]}, "run_times": {"this_property": ["r²SCAN+rVV10 single point, 115 runs: from 19 s (28 atoms, 48 k-points) to 2.3 min (56 atoms, 24 k-points) on 16 vCPUs, summing to 2.4 h.", "r²SCAN DFPT permittivity and Born charges with their ground state (28 atoms, 40 k-points, 132-point k-mesh for the density and further k-points of its own for the field's response): 5.3 min on 16 vCPUs (AMD EPYC).", "phonopy, phonon spectrum and thermal properties from given force constants (28 atoms): 4 s on 4 vCPUs (AMD EPYC).", "phonopy, phonon density of states from given force constants (28 atoms): 3 s on 4 vCPUs (AMD EPYC).", "phonopy, phonon dispersion from given force constants (28 atoms): 1 s on 4 vCPUs (AMD EPYC).", "Together these used 39 vCPU-hours."]}}